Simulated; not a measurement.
{"step": "NH3* + F* → NH2* + HF*", "covered_by": "F*, 8 in the cell, or 7.8 a nm²", "face": "Ir(111)", "about": "Part of a network of reactions for the thermal atomic layer deposition of Ir on itself. The slab was cut from the crystal at rev-vdW-DF2's lattice (a = 3.859 Å), and is 11.1 Å thick, with its lowest 67% of atoms held. In rev-vdW-DF2's tests of this slab with Cl, CO and an adatom, a finer k-mesh than the energies' moved an energy of adsorption by up to 0.02 eV (1.0%), a wider cell (where the site was the same) by 0.05 eV (2.3%), and more held layers by 0.06 eV (2.9%), where the percentages are of those energies' mean size.", "method": "Plane-wave PAW DFT in our DFT code. rev-vdW-DF2 made the structures and vibrations, from starts that learned potentials proposed, and r²SCAN+rVV10, optB88-vdW and RPBE are single points on those structures. optB88-vdW is close kin to rev-vdW-DF2, so their agreement shows little. RPBE has no dispersion, so it binds large fragments too weakly, to the slab and to each other. A star marks what is adsorbed. Energies are electronic, with no zero-point energy unless they say so. PET-MAD ran with D3 dispersion. The slab is Ir96, with its lowest 64 atoms held, in a cell of 1.03 nm² by 27.5 Å, with a dipole correction. Its k-mesh is 2×2 shifted for structures and 3×3 shifted for energies, which are extrapolated from a Gaussian smearing of 0.2 eV. Each energy had a search for lower electronic states. rev-vdW-DF2's also tested for a magnet, and the other methods have spin only where it found one. In a bond or a structure the slab's atoms are marked (s) and the layer's (l), and z is from the slab's highest atom under the layer alone. Atoms count as bonded within 1.22 times the sum of their covalent radii plus 0.1 Å, and hollows of different stacking aren't told apart. Wavenumbers are with the slab held still, so by the reduced mass the stretch of a bond to one of its atoms is too low, by up to about half where that atom is much the lighter. The layer is held still too, so the stretch of a heavy atom's bond to one of its light atoms can be several times too low. The layer's copies are spectators, and whatever the equation names is added to them. Every structure has that same count, which stay whole on the slab but are arranged anew, and its energy is taken against the layer alone, as its own search arranged it, which needn't be the lowest way. What is added can squeeze the spectators into the rest of a small cell, which can cost more than on a wide face at this coverage. Only a metal atom that is added, bare or in a complex, may bond to spectators, and not if one of its ligands is their like. Any other bond to one counts as another species, and so as another step. Whether such a layer would form, or last at a process's temperature, isn't tested here. Each reactant and product is at its lowest found, in a cell of its own with the whole layer.", "the_layer_alone_in_rev-vdW-DF2": {"copies_by_their_bonds": {"F to 1 Ir": 8}}, "search": "The learned potential PET-MAD began 18 scans and 40 guesses with the bonds half made, tried tops in 64 further arrangements of the spectators, and refined the lowest. DFT tried 2 of its lowest paths, and a lower one may exist. Moves between sites, of the spectators too, are taken to be faster than the step.", "known_errors": ["Against 15 barriers of small molecules on Ru, Rh, Ir and NiAl, derived from measurements (three are those of functionals that match molecular beams, one of them RPBE), the mean absolute error was 0.41 eV (46% of the mean size) in rev-vdW-DF2, 0.50 (55%) in r²SCAN+rVV10, 0.35 (39%) in optB88-vdW and 0.16 (18%) in RPBE. On average rev-vdW-DF2 put the 7 from the gas 0.56 eV (77%) too low, the 5 splittings on the surface 0.29 eV (31%) too low and the 3 recombinations 0.28 eV (22%) too high. In rev-vdW-DF2, 29 differences between them of over 0.2 eV (0.87 on average) were 58% off, and 86% had the right sign. So rev-vdW-DF2 missed our pass mark (0.2 eV and 25%, with differences under 50% off and 85% right in sign). RPBE met it. Trends between faces are barely tested. No measured case had a halogen, a precursor or a large ligand, or was on Mo or a silicide.", "That check is of clean faces. Among spectators only two values were checked, water's binding among O on Ru and CO's barrier to burning among O on Rh (with 0.44 of a layer, against the measured 0.5), and the mean absolute error was 0.18 eV (20% of the mean size) in rev-vdW-DF2, 0.33 (37%) in r²SCAN+rVV10, 0.18 (21%) in optB88-vdW and 0.27 (30%) in RPBE. These are too few for a pass.", "A lower arrangement may exist. A fragment that is no step's reactant has seldom had such a start.", "Of 161 random states and tops on covered faces, a search twice as long from another seed found one lower by over 0.1 eV for 29 (18%), by 1.12 eV at most, and only a higher one for 25. It found one for 1 of the 2 that had none.", "In 14 random cases with no spin in the narrower cells, VASP's r²SCAN+rVV10 gave the saddles' heights over their two ends within 0.008 eV of this program's on average (1.0% of their mean size), and 0.04 eV at worst."], "outcome": "The top is a saddle that was converged on DFT's forces, with a negative curvature along its mode. DFT relaxations from its two sides gave the structures before and after it. Those could stop at 0.05 eV/Å, so either may be a shelf and no true minimum.", "top_above_the_reactants_eV": {"covered": {"r²SCAN+rVV10": 1.94, "optB88-vdW": 1.8, "RPBE": 1.6}, "clean": {"rev-vdW-DF2": 0.84, "r²SCAN+rVV10": 0.97, "optB88-vdW": 0.86, "RPBE": 0.76}}, "rise_of_the_top_from_the_clean_face_eV": {"r²SCAN+rVV10": -0.44, "optB88-vdW": -0.37, "RPBE": -0.19, "signs": "agree"}, "rates": {"about": "By transition-state theory, at kT/h over the highest in free energy of the top and the two sides, with no tunnelling, diffusion or count of equivalent paths. Where two fragments meet, a constant is per site, and is to be multiplied by both coverages. The adsorbate's atoms vibrate harmonically on a rigid slab, with imaginary modes and those under 50 cm⁻¹ raised to that, which understates the entropy of what is loosely bound. They leave out the layer's own vibrations and the entropy of its arrangements. The products apart have no energy here, so no rise to them is counted.", "°C": [200, 300, 400], "forward": {"rev-vdW-DF2_zero_point_change_to_the_top_eV": -0.12, "rev-vdW-DF2_prefactor_over_the_top_at_300_°C_per_s": "2.0e+13", "log10_rate_constant_per_s": {"rev-vdW-DF2": [-4.4, -1.2, 1.0], "r²SCAN+rVV10": [-6.1, -2.7, -0.2], "optB88-vdW": [-4.7, -1.5, 0.8], "RPBE": [-2.5, 0.3, 2.3], "range": [3.6, 3.0, 2.5], "range_without_RPBE": [1.7, 1.5, 1.2]}}}, "in_rev-vdW-DF2": {"apart": {"NH3*": "N to 1 Ir", "F*": "F to 1 Ir", "NH2*": "N to 2 Ir"}, "along_the_path": {"before": {"eV_against_the_top_on_the_structures_mesh": -1.35, "parting_N1–H4_Å": 1.04, "bonded": "N to 1 Ir; F to 1 Ir"}, "top": {"eV_against_the_top_on_the_structures_mesh": 0.0, "parting_N1–H4_Å": 2.04, "forming_H4–F5_Å": 0.96, "bonded": "N to 1 Ir"}, "after": {"eV_against_the_top_on_the_structures_mesh": -0.59, "parting_N1–H4_Å": 3.34, "forming_H4–F5_Å": 0.94, "bonded": "N to 2 Ir"}}, "at_the_top": {"bonds_to_the_slab_Å": {"N1–Ir(s)": [1.96]}, "own_bonds_Å": {"N1–H2": 1.03, "N1–H3": 1.03, "H4–F5": 0.96}, "bader_charge_e": -0.07, "bader_charges_e": {"N1": -1.03, "H2": 0.48, "H3": 0.48, "H4": 0.69, "F5": -0.69}, "work_function_eV": {"the_layer_alone": 7.64, "with_it": 7.2}, "wavenumbers_cm-1": "210i 77 103 147 350 510 569 668 738 769 923 1415 3121 3258 3359", "to_the_nearest_spectators_Å": ["H2–F(l) 1.72", "H3–F(l) 1.72", "F5–F(l) 3.11"], "structure_Å": "N1 0.00 0.00 1.88; H2 -0.31 0.88 2.33; H3 -0.28 -0.90 2.32; H4 1.96 0.02 2.44; F5 2.92 0.02 2.43; Ir(s) 0.65 0.04 0.04; F(l) -0.70 2.51 1.93; F(l) -0.58 -2.55 1.92; F(l) 5.99 0.03 1.93"}}, "run_times": ["a search for a fragment's layers with the learned potential PET-MAD (118 atoms): 2,085 s on 16 vCPUs (AMD EPYC).", "anneals by molecular dynamics, and relaxations with a learned potential, and not DFT (104 atoms): 139 s on one shared H100.", "relaxations with a learned potential, and not DFT (104 atoms): 1 s on one shared H100.", "rev-vdW-DF2 relaxation of a slab in our DFT code, 4 runs (104 atoms): 63 to 92 s each on 16 vCPUs (AMD EPYC).", "rev-vdW-DF2 single point on a slab in our DFT code, with a search for lower electronic states, 3 runs (104 to 109 atoms): 214 to 523 s each on 16 vCPUs (AMD EPYC, Intel Xeon).", "a search for a fragment's poses with the learned potential PET-MAD (100 atoms): 77 s on 16 vCPUs (AMD EPYC).", "a search for a step's saddles with the learned potential PET-MAD, 2 runs (101 to 109 atoms): 1,882 to 2,008 s each on 16 vCPUs (AMD EPYC).", "a search for a fragment's poses among spectators with the learned potential PET-MAD (108 atoms): 280 s on 16 vCPUs (Intel Xeon).", "rev-vdW-DF2 search for a saddle and its ends in our DFT code, with the learned potential PET-MAD choosing the steps (109 atoms): 2,424 s on 16 vCPUs (Intel Xeon).", "r²SCAN+rVV10 single point on a slab in our DFT code, with a search for lower electronic states, 2 runs (104 to 109 atoms): 203 to 251 s each on 16 vCPUs (AMD EPYC).", "optB88-vdW single point on a slab in our DFT code, with a search for lower electronic states, 2 runs (104 to 109 atoms): 80 to 320 s each on 16 vCPUs (AMD EPYC, Intel Xeon).", "RPBE single point on a slab in our DFT code, with a search for lower electronic states, 2 runs (104 to 109 atoms): 52 to 126 s each on 16 vCPUs (AMD EPYC, Intel Xeon).", "rev-vdW-DF2 force constants of an adsorbate by finite differences in our DFT code (109 atoms): 851 s on 16 vCPUs (AMD EPYC)."]}